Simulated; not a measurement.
{"formula": "EuNi2P4", "space_group": "Fddd", "property": "magnetic moments under pressure", "method": {"name": "r²SCAN, from cells of slightly less and more volume with the shape and atoms relaxed, at 0 K", "program": "dft", "known_error": "In our tests of r²SCAN on three strongly magnetic metals, the net moment's fall with pressure was within 12% of the measured one in two of them, but three times too small in YFe₂, and in 29 crystals whose d ln m/d ln V was 1 or more, another meta-GGA found no magnetic order in half, and typically differed by a factor of two in the rest."}, "notes": ["The remaining notes are on the crystal's structure and ground state.", "r²SCAN puts Eu's filled 4f levels too high, which narrows the gap of a compound of divalent Eu or closes it, and its volume can be 5% too small.", "r²SCAN can choose the wrong magnetic order in a metal."], "caution": "The crystal's structure or ground state is in some doubt; see the notes after the results.", "structure": {"origin_choice": 2, "cell": {"a": 5.163, "b": 9.336, "c": 18.961}, "sites": [["Eu", "8a", 0.125, 0.125, 0.125], ["Ni", "16g", 0.125, 0.125, 0.5042], ["P", "32h", 0.064, 0.317, 0.569]], "relaxed_in": "r²SCAN", "starting_structure": "a calculated one from the Open Quantum Materials Database"}, "values": {"log_moment_slope_with_log_volume": 0.05, "hydrostatic_bulk_modulus_GPa": 116}, "ground_state": {"method": "r²SCAN", "program": "dft", "energy_above_hull_meV_per_atom": 0, "magnetic_order": "antiferromagnetic", "kind_of_order_is_decided_in_this_method": false}, "notes_on_the_results": {"notes": ["With 2% less and more volume (steps of 0.02 in ln V), and the shape and atoms relaxed, in the same magnetic order, the pressure changes by +2.42 and −2.20 GPa, which is a bulk modulus of 116 GPa. Each 1% of volume changes a by 0.35%, b by 0.37% and c by 0.28%.", "The integral of the spin density's size, which is 1.01 μB per atom, changes by −0.11% when squeezed and by +0.11% when stretched, so d ln m/d ln V is 0.05.", "The remaining notes are on the crystal's structure and ground state.", "The magnetic order is undecided, since the lowest states are too close to rank with confidence."]}, "run_times": {"this_property": ["r²SCAN relaxation in a fixed cell, 9 runs (28 atoms, 216 k-points, spin-polarised): from 2.1 min (2 steps) to 5.4 min (4 steps) on 16 vCPUs (AMD EPYC), summing to 33 min."]}}